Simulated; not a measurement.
{"formula": "Sr2GaTiS5", "space_group": "Cmc2_1", "property": "a calculation that gave no result", "of": {"calculation": "magnetocrystalline anisotropy", "settings": {"functional": "r2SCAN", "self-consistent": false}}, "method": {"name": "magnetocrystalline anisotropy, for the crystal as relaxed in r²SCAN", "program": "dft"}, "notes": ["The remaining notes are on the crystal's structure and ground state.", "r²SCAN can choose the wrong magnetic order, or give one to a crystal that really has none."], "caution": "The crystal's structure or ground state is in some doubt; see the notes after the results.", "structure": {"cell": {"a": 3.86, "b": 17.208, "c": 12.13}, "sites": [["Sr", "4a", 0, 0.1195, 0], ["Sr", "4a", 0, 0.1333, 0.3757], ["Ga", "4a", 0, 0.4387, 0.2493], ["Ti", "4a", 0, 0.2136, 0.6626], ["S", "4a", 0, 0.0539, 0.6434], ["S", "4a", 0, 0.2921, 0.0325], ["S", "4a", 0, 0.3106, 0.3075], ["S", "4a", 0, 0.3495, 0.6829], ["S", "4a", 0, 0.5013, 0.4089]], "relaxed_in": "r²SCAN", "starting_structure": "a calculated one from the Alexandria database"}, "ground_state": {"method": "r²SCAN", "program": "dft", "energy_above_hull_meV_per_atom": 42, "magnetic_order": "antiferromagnetic"}, "notes_on_the_results": {"notes": ["The anisotropy is not settled, since the spins' response to spin–orbit coupling could not be solved in second variation. Self-consistent runs, which don't need that response, weren't made.", "The remaining notes are on the crystal's structure and ground state.", "Without a U, the gap in r²SCAN of a compound with moments on an open d shell can be several times too narrow."]}, "run_times": {"this_calculation": ["r²SCAN single point with force-theorem magnetic anisotropy, stopped by an error (18 atoms, 81 k-points, spin-polarised): 2.5 min on 16 vCPUs (AMD EPYC).", "r²SCAN single point (18 atoms, 81 k-points, spin-polarised): 77 s on 16 vCPUs (AMD EPYC).", "pymatgen, Ewald sums of magnetic dipoles: 1 s on 4 vCPUs (AMD EPYC).", "Together these used 61 vCPU-minutes."]}}